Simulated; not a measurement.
{"formula": "MnGa4", "space_group": "Im-3m", "property": "sound speeds, the Debye temperature, and rough estimates of the thermal conductivity", "method": {"name": "Christoffel's equation for sound, starting from the crystal as relaxed in vdW-DF2", "program": "VASP 6.6.1", "run_in": "vdW-DF2", "by_quantity": ["Debye temperature, longitudinal speed of sound, transverse speed of sound: vdW-DF2, from the elastic constants"], "in_general": "The elastic constants, from strained cells in the ground state's own method, give the speeds and the Debye temperature. Cahill's model gives the conductivity of a glass, and Slack's formula a rough one for the crystal, with no scattering calculated and the anharmonicity guessed from Poisson's ratio. In our test on 51 measured crystals, with r²SCAN's elastic constants, Slack's was typically off by a factor of 2.6, either way. The ground state's own program gives the stresses. Our own scripts fit the elastic constants to them, and apply the published formulas."}, "values": {"longitudinal_sound_speed_of_a_polycrystal_in_km/s": 4.59, "shear_sound_speed_of_a_polycrystal_in_km/s": 2.83, "Debye_mean_of_the_sound_speeds_in_km/s": 3.12, "highest_sound_speed_in_any_direction_in_km/s": 4.65, "lowest_sound_speed_in_any_direction_in_km/s": 2.72, "acoustic_impedance_of_a_polycrystal_in_MRayl": 26.0, "Debye_temperature_from_the_elastic_constants_in_K": 345, "least_lattice_thermal_conductivity_at_300_K_by_Cahill's_model_in_W/(m_K)": 0.73, "lattice_thermal_conductivity_at_300_K_by_Slack's_formula_in_W/(m_K)": null}, "structure": {"cell": {"a": 5.804}, "sites": [["Mn", "2a", 0, 0, 0], ["Ga", "8c", 0.25, 0.25, 0.25]], "relaxed_in": "vdW-DF2", "starting_structure": "a calculated one from the Materials Project"}, "notes_on_the_results": {"notes": ["Sound, from the elastic constants by VASP's vdW-DF2: in a polycrystal 4.59 km/s lengthwise and 2.83 in shear, from a bulk modulus of 58.8 GPa, a shear modulus of 45.3 GPa and a density of 5.67 g/cm³. Its acoustic impedance is 26.0 MRayl.", "The three waves' speeds in km/s are 4.50, 2.91 and 2.91 along a. Over all directions they range from 2.72 to 4.65.", "Debye temperature: 345 K, from a mean speed of 3.12 km/s, which is over the single crystal's directions and weights the slowest waves most.", "Cahill's model gives 0.73 W/(m K) at 300 K for the conductivity that its lattice would have as a glass, which is roughly the least that it could have.", "In vdW-DF2 it is a metal, whose electrons carry and scatter heat, so Slack's estimate is left out."]}, "run_times": {"this_calculation": ["The learned potential PET-OMat, finite-difference Hessian to precondition DFT's relaxation, 3 runs (10 atoms): 1 to 2 s each on 4 vCPUs (Intel Xeon), summing to 4 s.", "VASP, vdW-DF2 relaxation in a fixed cell for the elastic constants, 3 runs (10 atoms, 10×10×10 k-mesh, spin-polarised, 1 step): 5.0 to 14 min each on 16 vCPUs, summing to 31 min.", "Together these used 8.4 vCPU-hours."]}}